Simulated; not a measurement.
{"title": "HF turning OH into H₂O, on hydroxylated α-Al₂O₃(1-102), with 4.1 terminal OH and 4.1 bridging OH per nm²", "sort": "an anion's removal by an acid", "process": "chemical etching, by neutral molecules or atoms in a vacuum, with no ions, light or solvent", "equation": "*Al + *OH + HF(g) → *Al–F + H₂O(g)", "notation": "A star marks an atom that is bound to the rest of the solid, a dot a dangling bond, and (g) one molecule or atom in the gas.", "surface": "hydroxylated α-Al₂O₃(1-102), with 4.1 terminal OH and 4.1 bridging OH per nm².", "molecules": ["HF, hydrogen fluoride"], "series": [{"series": "A molecule parts over two of the surface's atoms (the proton's relay: none; the surface: hydroxylated α-Al₂O₃(1-102), with 4.1 terminal OH and 4.1 bridging OH per nm²; the atoms to which its halves are drawn: Al and OH)", "what_changes": "the etchant", "here": "HF"}, {"series": "A molecule parts over two of the surface's atoms (the etchant: HF; the surface: hydroxylated α-Al₂O₃(1-102), with 4.1 terminal OH and 4.1 bridging OH per nm²; the atoms to which its halves are drawn: Al and OH)", "what_changes": "the proton's relay", "here": "none"}, {"series": "A molecule parts over two of the surface's atoms (the etchant: HF; the proton's relay: none; the atoms to which its halves are drawn: a cation and OH)", "what_changes": "the surface and its site", "here": "hydroxylated α-Al₂O₃(1-102), with 4.1 terminal OH and 4.1 bridging OH per nm²; Al and OH"}], "method": {"slab": "The slab was cut from the bulk crystal, with 3 layers of five planes, of which the lowest is held. Water was split on it, at places that were sought with the learned potential PET-MAD and ranked in r²SCAN+rVV10. Its back has the same ending, which is held too. For this record DFT relaxed all but the 65 held atoms of the slab's 180 (Al₆₀H₂₀O₁₀₀), in a periodic cell of 10.80 by 11.29 Å at 87° (1.22 nm²) that is 27.5 Å high. The cell's sides and the held atoms' places were set beforehand, with our DFT code, another plane-wave PAW code.", "dft": "Plane-wave PAW DFT in VASP 6.6.1, with a cutoff of 500 eV, the Γ point alone, Gaussian smearing of 0.01 eV and a dipole correction. Each gas is one molecule in a box, at the same cutoff. The PAW datasets are VASP's Al, F_GW_new, H_GW and O_GW_new, whose projectors are applied in real space on slabs. Structures were converged on r²SCAN+rVV10's own forces, to 0.03 eV/Å unless a doubt says otherwise, by our optimiser, in which a learned potential only chooses the next point. Each energy is then a single point from a fresh start, with its total moment held at a whole number. Where a closed shell on a slab had orbitals that polarise easily, or a narrow gap, a start with opposed moments was tried too, and a triplet if that won, if the gap was narrow or, in r²SCAN+rVV10, if one atom had filled and empty levels close together. A molecule with a small gap was tried at other total moments. Other methods began from r²SCAN+rVV10's moments, and on a slab kept an open shell's total. The lowest state is given, and that search can miss a lower one. The values in HSE06-D3(BJ), rev-vdW-DF2 and RPBE are such single points on r²SCAN+rVV10's structures, and not those methods' own minima or saddles. RPBE has no dispersion term, so can put a state that dispersion binds, as it does a large adsorbed molecule, far too high. Short launches in RPBE start each run, seed its spins, and print the charges of r²SCAN+rVV10's orbitals, which they then hold still. Their energies and forces, of which VASP can warn, aren't used. HSE06's exact exchange is on VASP's coarser grid (PRECFOCK = Fast), which by an estimate puts about 1% of such cases off by 0.02 to 0.05 eV, or over 10% of a small value.", "search": "Paths were searched with the potential PET-MAD (PET-MAD-S 1.6, learned from r²SCAN without spin), with D3(BJ) added. From 9 choices of reacting atoms it relaxed 128 poses with the bonds half made, tried to climb from 26 of them to saddles, and drove the bonds from 16 other starts, and found 6 paths, repeats included. The choices were of these sorts: over two bonded atoms; over two atoms that aren't bonded. One of the lowest paths was then tried in DFT. A lower path, or another reaction altogether, may exist. Any barrier between the gas and the path's start wasn't searched for in DFT. Beside those counts, a second search from 37 new starts, with another learned potential, offered DFT one further path. The lowest product was also sought by a second search, from new starts.", "zero_point_terms": "They are harmonic, from the vibrations of 17 atoms at and around the reacting bonds, with all the others held. DFT's are from central differences of 0.03 Å, which soften the turning of an X–H, so that a free H₂'s or HF's reads up to about 200i cm⁻¹. "}, "known_errors": ["This sort of step hasn't been checked against measurements. Where 17 saddles from the same search were set against experiments, mostly for small molecules on silicon and metals, r²SCAN+rVV10's energy from the gas was off by 0.38 eV on average (70% of their mean size), and too low in 16. These checks, and any counts of repeated searches, are from calculations in our DFT code, another code. The quickest 26 of 28 steps that were searched afresh in both codes had the same sort of outcome, though in one a search found only a part of the path. Their r²SCAN+rVV10 barriers and other energies differed by a mean 0.018 eV (under 2%), and by at most 0.05 eV but for two reaction energies (0.13 and 0.28 eV), whose searches probably found different products. The other 2 weren't compared.", "In a random 44 steps with a whole barrier, a harder search from another seed moved that by a mean 0.04 eV (3%), and lowered no highest saddle by over 0.05 eV, but in two it found only a barrier 0.3 or 0.5 eV (5 or 48%) higher. Of eight with a partial or stray path, it lowered one by 1.05 eV (75% of those barriers' mean). Of 11 with no barrier, it gave a saddle in one. ", "Energies are electronic ones, extrapolated to no smearing, with no zero-point, thermal or entropy terms and no spin–orbit coupling. They hold for this slab and coverage, and the slab's size wasn't varied for this case."], "reacting_bonds": {"mechanism_searched": "The molecule's F goes to Al. Its H goes to OH, which leaves as H₂O.", "site_and_mechanism": "over two atoms that aren't bonded", "bonds_to_form": ["Al146–F181", "O171–H182"], "bonds_to_break": ["F181–H182"], "bonds_free_to_break_or_stay": ["O171–Al152"]}, "outcome": "No barrier was found along this path. DFT followed it downhill to the reacted state. It starts 0.28 eV below the reactants apart, with the gas's nearest atom 2.4 Å from one of the surface's. The step's largest rise is from the path's end to the products apart.", "values": [{"quantity": "barrier from the path's start to its end", "definition": "No saddle was found, in r²SCAN+rVV10. The other methods didn't test that.", "eV": {"r²SCAN+rVV10": 0.0}}, {"quantity": "largest rise", "definition": "Each method's own largest rise from one state to a later one, between the reactants and the products, among the states that it calculated. In r²SCAN+rVV10 it's from the path's end to the products apart. In r²SCAN+rVV10 its surface after the step lies 0.29 eV above the lowest product found, so a better way to the gas may need up to that much less.", "eV": {"r²SCAN+rVV10": 1.85, "HSE06-D3(BJ)": 1.73, "rev-vdW-DF2": 1.65, "RPBE": 1.04}, "agreement": "The slab's 3 methods with dispersion span 0.20 eV, or 11% of r²SCAN+rVV10's value.", "zero_point_term_to_add_eV": {"r²SCAN+rVV10": -0.13}}, {"quantity": "reaction energy", "definition": "The energy of the products apart less that of the reactants apart. It's negative where the step releases energy. The surface after was relaxed from this path's end, and may not be in its lowest form.", "eV": {"r²SCAN+rVV10": -0.27, "HSE06-D3(BJ)": -0.22, "rev-vdW-DF2": -0.21, "RPBE": -0.3}, "agreement": "The slab's 3 methods with dispersion agree on the sign, and span 0.06 eV, or 22% of r²SCAN+rVV10's value. RPBE, without dispersion, has the same sign as r²SCAN+rVV10.", "zero_point_term_to_add_eV": {"r²SCAN+rVV10": 0.02}}, {"quantity": "reaction energy to the lowest product found", "definition": "The same equation's energy, to the lowest product of a separate search over sites and conformers, which a learned potential proposed and DFT relaxed. No path to that product was calculated. This case's series take this value. Its route or site: over two bonded atoms. In it Al151 is bonded to F181, O156, O162, O136, O144 and O125; F181 is bonded to Al151.", "eV": {"r²SCAN+rVV10": -0.56, "HSE06-D3(BJ)": -0.52, "rev-vdW-DF2": -0.51, "RPBE": -0.61}, "agreement": "The slab's 3 methods with dispersion agree on the sign, and span 0.05 eV, or 9% of r²SCAN+rVV10's value. RPBE, without dispersion, has the same sign as r²SCAN+rVV10."}, {"quantity": "reaction energy before anything leaves", "definition": "The energy of the path's end less that of the reactants apart.", "eV": {"r²SCAN+rVV10": -2.12, "HSE06-D3(BJ)": -1.96, "rev-vdW-DF2": -1.86, "RPBE": -1.35}, "agreement": "The slab's 3 methods with dispersion agree on the sign, and span 0.26 eV, or 12% of r²SCAN+rVV10's value. RPBE, without dispersion, has the same sign as r²SCAN+rVV10.", "zero_point_term_to_add_eV": {"r²SCAN+rVV10": 0.15}}, {"quantity": "desorption energy of what leaves", "definition": "The energy of the products apart less that of the path's end. It includes the surface's relaxation afterwards, and no barrier to it was searched for. In r²SCAN+rVV10 its surface after the step lies 0.29 eV above the lowest product found, so a better way to the gas may need up to that much less.", "eV": {"r²SCAN+rVV10": 1.85, "HSE06-D3(BJ)": 1.73, "rev-vdW-DF2": 1.65, "RPBE": 1.04}, "agreement": "The slab's 3 methods with dispersion agree on the sign, and span 0.20 eV, or 11% of r²SCAN+rVV10's value. RPBE, without dispersion, has the same sign as r²SCAN+rVV10.", "zero_point_term_to_add_eV": {"r²SCAN+rVV10": -0.13}}], "states": {"about": "All of these are r²SCAN+rVV10's, unless a key names another method. An atom's number is its place in the cell, and a bonded neighbour is any atom within about 1.3 times the sum of the covalent radii, which at a saddle can be a mere contact. Energies count from the surface before the step, with any arriving gas far away. Stiff vibrations are the harmonic ones above 1300 cm⁻¹, of the atoms around the reacting bonds alone. A slab's gap and edges are those of the whole thin slab at its k-points, surface states and underside included, so they aren't the material's own. Where a molecule has no bound empty level, its LUMO is a state of its box. The dipole is the whole cell's, and is positive where its positive end is on top. Bader's charges are from VASP's smooth valence density, in basins that critic2 found, and in tests lay up to 0.23 e from those of our DFT code (about 6% of Si's, and 10% of H's). ", "in_order": [{"state": "the surface before the step", "is": "a minimum", "lengths_Å": {"O171–Al152": 1.79}, "stiff_vibrations_per_cm": [2855, 2862, 3855], "bonded_neighbours_Å": {"Al146": "O156 1.77, O138 1.83, O116 1.85, O161 1.93, O143 1.93", "Al152": "O171 1.79, O159 1.86, O164 1.90, O143 1.96, O137 1.98, O123 2.12", "O171": "H176 0.96, Al152 1.79"}, "bader_charges_e": {"Al146": 2.49, "Al152": 2.52, "O171": -1.42}, "gap_eV": {"r²SCAN+rVV10": 5.19, "HSE06-D3(BJ)": 6.15}, "band_edges_from_the_vacuum_eV": {"r²SCAN+rVV10": {"highest_filled": -6.53, "lowest_empty": -1.34}, "HSE06-D3(BJ)": {"highest_filled": -7.38, "lowest_empty": -1.23}}, "dipole_e_Å": 0.0}, {"state": "the arriving gas", "is": "a molecule of HF", "lengths_Å": {"F181–H182": 0.92}, "stiff_vibrations_per_cm": [4055], "bonded_neighbours_Å": {"F181": "H182 0.92", "H182": "F181 0.92"}, "bader_charges_e": {"F181": -0.77, "H182": 0.77}, "homo_lumo_gap_eV": {"r²SCAN+rVV10": 9.72, "HSE06-D3(BJ)": 10.73}}, {"state": "the path's start", "is": "no minimum, but the point from which DFT's free relaxation began, as the potential's search placed it", "energy_eV": -0.28, "lengths_Å": {"Al146–F181": 4.62, "O171–H182": 2.41, "F181–H182": 0.93, "O171–Al152": 1.81}}, {"state": "the path's end", "is": "a minimum", "energy_eV": -2.12, "lengths_Å": {"Al146–F181": 1.77, "O171–H182": 1.02, "F181–H182": 1.49, "O171–Al152": 1.93}, "stiff_vibrations_per_cm": [1625, 2761, 2782, 3724, 3813], "bonded_neighbours_Å": {"Al146": "F181 1.77, O156 1.78, O138 1.86, O161 1.99, O116 2.04, O143 2.04", "Al152": "O159 1.85, O143 1.89, O164 1.89, O171 1.93, O137 1.94, O123 1.96", "O171": "H176 0.96, H182 1.02, Al152 1.93", "F181": "Al146 1.77", "H182": "O171 1.02"}, "bader_charges_e": {"Al146": 2.52, "Al152": 2.52, "O171": -1.4, "F181": -0.85, "H182": 0.72}, "gap_eV": {"r²SCAN+rVV10": 5.1, "HSE06-D3(BJ)": 6.01}, "dipole_e_Å": 0.1}, {"state": "the surface after the step", "is": "a minimum", "lengths_Å": {"Al146–F181": 1.71}, "stiff_vibrations_per_cm": [2737, 3758], "bonded_neighbours_Å": {"Al146": "F181 1.71, O156 1.78, O138 1.87, O161 1.99, O116 2.10, O143 2.10", "Al152": "O159 1.83, O143 1.84, O123 1.84, O164 1.85, O137 1.92", "F181": "Al146 1.71"}, "bader_charges_e": {"Al146": 2.52, "Al152": 2.5, "F181": -0.87}, "gap_eV": {"r²SCAN+rVV10": 5.02, "HSE06-D3(BJ)": 6.04}, "band_edges_from_the_vacuum_eV": {"r²SCAN+rVV10": {"highest_filled": -6.79, "lowest_empty": -1.76}, "HSE06-D3(BJ)": {"highest_filled": -7.63, "lowest_empty": -1.59}}, "dipole_e_Å": -0.26}, {"state": "the leaving gas", "is": "a molecule of H₂O", "lengths_Å": {"O171–H182": 0.96}, "stiff_vibrations_per_cm": [1636, 3787, 3890], "bonded_neighbours_Å": {"O171": "H176 0.96, H182 0.96", "H182": "O171 0.96"}, "bader_charges_e": {"O171": -1.25, "H182": 0.62}, "homo_lumo_gap_eV": {"r²SCAN+rVV10": 7.19, "HSE06-D3(BJ)": 7.96}}]}, "structures": {"about": "Positions in Å of the reacting groups and the atoms that hold them, with the vacuum along +z. The minima and saddles are r²SCAN+rVV10's. The slab is periodic in its plane, so two bonded atoms may be printed a cell apart.", "the path's start": "O116 7.18 9.92 15.01; O123 9.38 5.89 15.03; O137 7.12 6.32 16.16; O138 9.55 10.82 16.13; O143 8.80 8.35 16.20; Al146 7.99 10.04 16.66; Al152 8.90 6.57 17.00; O156 7.06 11.47 17.12; O159 8.82 4.71 17.13; O161 6.59 8.82 17.22; O164 10.78 6.56 17.21; O171 8.24 7.20 18.57; H176 8.00 6.49 19.18; F181 8.57 9.25 21.18; H182 8.53 8.63 20.49", "the path's end": "O116 7.21 9.91 15.06; O123 9.39 5.88 15.02; O137 7.13 6.32 16.18; O138 9.55 10.81 16.13; O143 8.80 8.29 16.17; Al146 8.05 10.04 16.91; Al152 8.95 6.52 16.82; O156 7.03 11.49 17.13; O159 8.83 4.70 17.12; O161 6.51 8.80 17.19; O164 10.81 6.53 17.19; O171 8.47 7.16 18.57; H176 8.75 6.66 19.34; F181 8.62 9.63 18.53; H182 8.68 8.15 18.69"}, "run_times": ["search for the step's paths with the learned potential PET-MAD and D3(BJ) (182 atoms): 3,246 s on 16 vCPUs (Intel Xeon).", "starts for a second search with the learned potential PET-MAD and D3(BJ) (182 atoms): 1,045 s on 8 vCPUs (AMD EPYC).", "searches for saddles and their ends with a learned potential, and not DFT (182 atoms): 178 s on one shared H100.", "single points on a second search's paths with the learned potential PET-MAD and D3(BJ) (182 atoms): 256 s on 4 vCPUs (AMD EPYC).", "r²SCAN+rVV10 relaxation in VASP, with the learned potential PET-MAD choosing the steps, 6 runs (179 to 180 atoms): 384 to 1,169 s each on 32 vCPUs (AMD EPYC, Intel Xeon).", "r²SCAN+rVV10 single point in VASP, after a rough start in RPBE, 8 runs (179 to 182 atoms): 321 to 550 s each on 32 vCPUs (AMD EPYC, Intel Xeon).", "r²SCAN+rVV10 relaxation of a molecule in VASP, with the learned potential PET-MAD choosing the steps, 2 runs (2 to 3 atoms): 112 to 116 s each on 8 vCPUs (AMD EPYC, Intel Xeon).", "r²SCAN+rVV10 single point of a molecule in VASP, after a rough start in RPBE, 2 runs (2 to 3 atoms): 83 to 94 s each on 8 vCPUs (AMD EPYC, Intel Xeon).", "r²SCAN+rVV10 search for saddles and their ends in VASP, with the learned potential PET-MAD choosing the steps (182 atoms): 1,825 s on 32 vCPUs (AMD EPYC).", "search for the lowest product with the learned potential PET-MAD and D3(BJ) (182 atoms): 451 s on 16 vCPUs (Intel Xeon).", "first guesses at the step's saddles with the learned potential PET-MAD and D3(BJ) (182 atoms): 562 s on 16 vCPUs (AMD EPYC).", "relaxations with a learned potential, and not DFT (179 atoms): 33 s on one shared H100.", "checks of the proposed structures with the learned potential PET-MAD and D3(BJ) (182 atoms): 50 s on 8 vCPUs (Intel Xeon).", "relaxations with the learned potential PET-MAD and D3(BJ) (179 atoms): 52 s on 8 vCPUs (Intel Xeon).", "rev-vdW-DF2 single point in VASP, after a rough start in RPBE, 4 runs (179 to 182 atoms): 275 to 347 s each on 16 vCPUs (AMD EPYC, Intel Xeon).", "RPBE single point in VASP, after a rough start in RPBE, 4 runs (179 to 182 atoms): 230 to 325 s each on 16 vCPUs (AMD EPYC, Intel Xeon).", "HSE06-D3(BJ) single point in VASP, after a rough start in RPBE, 4 runs (179 to 182 atoms): 509 to 890 s each on 32 vCPUs (AMD EPYC, Intel Xeon).", "rev-vdW-DF2 single point of a molecule in VASP, after a rough start in RPBE, 2 runs (2 to 3 atoms): 34 to 39 s each on 8 vCPUs (AMD EPYC).", "RPBE single point of a molecule in VASP, after a rough start in RPBE, 2 runs (2 to 3 atoms): 20 to 22 s each on 8 vCPUs (AMD EPYC).", "HSE06-D3(BJ) single point of a molecule in VASP, after a rough start in RPBE, 2 runs (2 to 3 atoms): 30 to 33 s each on 8 vCPUs (AMD EPYC).", "r²SCAN+rVV10 force constants by finite differences in VASP, 3 runs (179 to 182 atoms): 7,708 to 11,947 s each on 32 vCPUs (AMD EPYC, Intel Xeon).", "r²SCAN+rVV10 force constants by finite differences in VASP, 2 runs (2 to 3 atoms): 263 to 478 s each on 8 vCPUs (AMD EPYC)."]}